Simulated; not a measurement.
{"stack_from_the_bottom_up": "W2N(001) | Mo(110)", "subject": "The electrical resistance and the adhesion of a clean, sharp join of two conductors, as at the floor of a via in a chip's wiring.", "series": ["Sharp joins with W2N(001) (what changes is the other conductor, and with it the match of the lattices)", "Sharp joins with Mo(110) (what changes is the other conductor, and with it the match of the lattices)"], "method": {"structure": "Plane-wave PAW r²SCAN in our DFT code, at 0 K, with a smooth cutoff centred on 510 eV and no spin–orbit coupling. The slab has 88 atoms and 56 Å², with vacuum beyond it and a dipole correction. Its crystals share one plane lattice, at which each bulk was relaxed along the normal. Each lead's outer planes keep that bulk's spacing, and the upper ones move as one block. The rest was relaxed with 14 k-points in the plane and 0.2 eV of Gaussian smearing, without spin.", "search": "The learned potentials PET-MAD-XS and PET-MAD proposed forms, in 1,395 relaxations and short anneals. Those varied each crystal's translation and twin, and the number of each lead's atoms at its face (by whole formula units), which come from or go to its bulk. The first, independent searches ended 0.15 and 0.22 J/m² over PET-MAD's lowest, and others went on from their forms, so a lower one may well exist. r²SCAN relaxed 7 forms, and the lowest that kept both leads' crystals whole is given, whose start PET-MAD had put 0.13 J/m² over its own. The faces, their terminations and orientation, and the repeat were chosen, and not searched. The interfaces were kept sharp, so mixing and reaction weren't tried.", "resistance": "Landauer transmission at zero bias between two semi-infinite perfect crystals, from plane-wave PAW DFT in our DFT code, in r²SCAN, PBEsol, LAK (the meta-GGA of Lebeda, Aschebrock and Kümmel) and PBEsol+SOC (with spin–orbit coupling), all on one structure. The junction's potential comes from a slab of 182 atoms, with about 15 Å or more of each crystal, k-points that span 38 Å or more, a Gaussian smearing of 0.1 eV and no search for lower electronic states. Each crystal's potential comes from a bulk run of its own. The plane waves fade out smoothly around 510 eV in r²SCAN, 480 eV in PBEsol, 570 eV in LAK and 480 eV in PBEsol+SOC. The conductance per area, G, is averaged over the electrons' energies at 300 K, with the atoms at rest, and is summed over 90 inequivalent k-points in r²SCAN, on a fixed mesh of 22×8. With G₁ and G₂ the perfect crystals' ballistic conductances, the specific resistance is 1/G − (1/G₁ + 1/G₂)/2, a formula that takes the arriving electrons' directions to be randomised. 1 fΩ m² is 10⁻¹⁵ Ω m².", "adhesion": "The work of adhesion parts two materials. A bare lead is left with a perfect, pure face, for which any atoms come from or go to its bulk. Each half keeps the stack's plane lattice, and was shaken and relaxed by r²SCAN, with no search for reconstructions. The energies are single points with 30 k-points and 0.15 eV of smearing, extrapolated to none, each with a search for lower electronic states, which tries other magnetic orders in r²SCAN only. PBEsol and RPBE use r²SCAN's structures, scaled evenly to their own mean volume of the two leads."}, "checks_and_errors": {"resistance": "This method missed its lab check. On sharp joins of 27 pairs of elemental metals, the main method differed from the resistances measured in cold, mostly sputtered multilayers by a factor of 1.8 on average, with 16 too high, and several off by over threefold. A magnet counted by a quarter of the sum of its two spins' resistances. Without the 4 pairs that mix most in those samples the mean factor was 1.6. Where two pairs' measurements differ by over 75%, it ordered them rightly 83% of the time. Through a layer of h-BN it was many orders of magnitude under the one measurement, whose transferred sheet may not have been in clean contact. We found no usable measurement for a conducting liner, a residue or a compound's join. As a second code, SIESTA with TBtrans repeated 88 of our smaller junctions in PBEsol, on the same structures and by the same formula. Of those, 53 had a liner or residue, and 81 were drawn at random. It gave no result on 2 more. It hadn't finished 2 more. Our DFT code's whole resistance differed from SIESTA's by a median 1.9%, and by at most 17%.", "adhesion": "Works of adhesion missed our lab check, on 12 similar pairs, nearly all with Cu. Clean cells at 0 K differed from the measurements, most of which were made hot, by 99% of their size on average (10 too high).", "our_tests_of_these_stacks": "In 12 stacks, longer leads with refined k-points moved the resistance by under 4%, but by 9% through graphene. In eight, denser k-points moved the work by under 1%. Relaxing 4 Å more of each lead moved the work by up to 3%, and the resistance by up to 4% in six joins and by 5, 9 and 21% through three crystalline films. In 12 joins drawn at random, a search of twice the effort from another seed found a form over 0.01 J/m² lower once, by 0.02 J/m². Another orientation can change both values far more. ", "limits": "A real join is often rough, mixed or contaminated. A small repeat has no widely spaced misfit dislocations, and fixes the crystals' orientation and strain."}, "layers_in_r²SCAN": {"lower W2N": {"crystal": "fcc metal with ordered N in half of its octahedral holes", "surface_cells": 3, "principal_strains_in_the_plane_percent": [2.0, -1.0], "strain_along_the_normal_percent": -0.5}, "upper Mo": {"crystal": "bcc", "surface_cells": 8, "principal_strains_in_the_plane_percent": [1.0, -1.9], "strain_along_the_normal_percent": 0.6, "least_angle_between_its_closest_rows_of_metal_atoms_and_those_of_the_crystal_below_deg": 8}, "atoms_added_to_the_lower_and_the_upper_lead's_perfect_face": [3, 0]}, "resistance": {"by_method": {"r²SCAN": {"specific_resistance_fOhm_m2": 3.15, "conductance_per_fOhm_m2": 0.2351, "perfect_crystal's_ballistic_conductance_per_fOhm_m2": {"lower W2N": 0.737, "upper Mo": 1.16}, "percent_of_channels_reflected": {"lower W2N": 68.1, "upper Mo": 79.8}, "percent_that_must_reflect_for_want_of_a_channel_at_the_same_wavevector_of_this_cell": {"lower W2N": 6.0, "upper Mo": 41.0}, "change_in_the_resistance_on_every_other_k_point_percent": -1.8}, "PBEsol": {"specific_resistance_fOhm_m2": 2.95, "conductance_per_fOhm_m2": 0.2485, "perfect_crystal's_ballistic_conductance_per_fOhm_m2": {"lower W2N": 0.757, "upper Mo": 1.21}, "percent_of_channels_reflected": {"lower W2N": 67.2, "upper Mo": 79.5}, "percent_that_must_reflect_for_want_of_a_channel_at_the_same_wavevector_of_this_cell": {"lower W2N": 5.0, "upper Mo": 40.0}, "change_in_the_resistance_on_every_other_k_point_percent": -0.2}, "LAK": {"specific_resistance_fOhm_m2": 3.33, "conductance_per_fOhm_m2": 0.2234, "perfect_crystal's_ballistic_conductance_per_fOhm_m2": {"lower W2N": 0.718, "upper Mo": 1.12}, "percent_of_channels_reflected": {"lower W2N": 68.9, "upper Mo": 80.0}, "percent_that_must_reflect_for_want_of_a_channel_at_the_same_wavevector_of_this_cell": {"lower W2N": 8.0, "upper Mo": 41.0}, "change_in_the_resistance_on_every_other_k_point_percent": -1.1}, "PBEsol+SOC": {"specific_resistance_fOhm_m2": 3.16, "conductance_per_fOhm_m2": 0.2332, "perfect_crystal's_ballistic_conductance_per_fOhm_m2": {"lower W2N": 0.705, "upper Mo": 1.19}, "percent_of_channels_reflected": {"lower W2N": 66.9, "upper Mo": 80.5}, "percent_that_must_reflect_for_want_of_a_channel_at_the_same_wavevector_of_this_cell": {"lower W2N": 4.0, "upper Mo": 44.0}, "change_in_the_resistance_on_every_other_k_point_percent": -1.7}}, "range_across_methods_as_percent_of_their_mean": 12.1, "what_it_adds_to_a_via_of_10_by_10_nm_in_r²SCAN_ohm": 31.5, "specific_resistance_if_the_join_scattered_every_electron_at_random_from_r²SCAN's_leads_fOhm_m2": 1.11}, "adhesion": {"lower W2N | upper Mo": {"work_of_adhesion_J_m2": {"r²SCAN": 4.49, "PBEsol": 4.47, "RPBE": 3.79}, "work_functions_of_the_parted_faces_in_r²SCAN_eV": {"lower half": 3.86, "upper half": 4.58}}}, "with_copper_for_comparison": {"W2N(001) | Cu(111)": {"specific_resistance_fOhm_m2": {"r²SCAN": 2.91, "PBEsol": 2.78, "LAK": 2.95, "PBEsol+SOC": 2.97}, "work_of_adhesion_J_m2": {"r²SCAN": 2.81, "PBEsol": 3.0, "RPBE": 2.14}}, "Cu(111) | Mo(110)": {"specific_resistance_fOhm_m2": {"r²SCAN": 1.46, "PBEsol": 1.39, "LAK": 1.53}, "work_of_adhesion_J_m2": {"r²SCAN": 3.58, "PBEsol": 3.82, "RPBE": 2.85}}}, "bonds_and_charges_in_r²SCAN": {"lower W2N | upper Mo": {"about": "The lower W2N's first layer here also takes in atoms from beneath its outermost ones, and the spacing counts from the mean height of them all.", "spacing_of_the_two_first_layers_A": 2.67, "their_ranges_of_heights_A": [1.3, 0.09], "pairs_of_the_two_materials": {"N-Mo": {"shortest_A": 3.49}, "W-Mo": {"shortest_A": 2.73, "within_3.48_A": {"per_nm2": 57.5, "mean_A": 2.96}}}, "atoms_at_the_interface": {"lower W2N": {"W": {"atoms": 8, "mean_bader_charge_e": 0.38}, "N": {"atoms": 4, "mean_bader_charge_e": -1.51}}, "upper Mo": {"Mo": {"atoms": 8, "mean_bader_charge_e": 0.07}}}}, "the leads' deeper relaxed planes": {"lower W2N": {"W": {"atoms": 12, "mean_bader_charge_e": 1.0}, "N": {"atoms": 6, "mean_bader_charge_e": -1.6}}, "upper Mo": {"Mo": {"atoms": 16, "mean_bader_charge_e": 0.01}}}, "net_bader_charge_e_per_nm2": {"lower W2N": -1.1, "upper Mo": 1.1}}, "notes": ["The nitride's face has taken one more formula unit and rebuilt, with some or all of its N beneath its outer metal plane. Both count as its first layer, so the two facing metal planes are 0.2 to 0.4 Å closer than the spacing that is given.", "In r²SCAN, PBEsol, LAK and PBEsol+SOC: a crystal's potential in the slab strays from its bulk's by over 0.15 eV somewhere, so the slab may be too short."], "structure": {"about": "The relaxed slab. Its first 18 atoms and its next 16 are perfect crystal, which the lower and the upper lead continue.", "cell_A": [[4.3721, 0.0, 0.0], [0.0, 12.734, 0.0], [0.0, 0.0, 34.0]], "atoms_A": [["W", 2.186, 2.122, 8.743], ["W", 2.186, 6.367, 8.743], ["W", 2.186, 10.612, 8.743], ["N", 0.0, 2.122, 8.607], ["N", 0.0, 6.367, 8.607], ["N", 0.0, 10.612, 8.607], ["W", 0.0, 4.245, 8.446], ["W", 0.0, 8.489, 8.446], ["W", 0.0, 0.0, 8.446], ["W", 2.186, 4.245, 6.797], ["W", 2.186, 8.489, 6.797], ["W", 2.186, 0.0, 6.797], ["N", 2.186, 2.122, 6.636], ["N", 2.186, 6.367, 6.636], ["N", 2.186, 10.612, 6.636], ["W", 0.0, 6.367, 6.5], ["W", 0.0, 10.612, 6.5], ["W", 0.0, 2.122, 6.5], ["Mo", 1.556, 5.033, 24.384], ["Mo", 3.742, 3.441, 24.384], ["Mo", 1.556, 1.849, 24.384], ["Mo", 3.742, 0.257, 24.384], ["Mo", 1.556, 11.4, 24.384], ["Mo", 3.742, 9.808, 24.384], ["Mo", 1.556, 8.216, 24.384], ["Mo", 3.742, 6.624, 24.384], ["Mo", 1.556, 6.624, 26.625], ["Mo", 3.742, 5.033, 26.625], ["Mo", 1.556, 3.441, 26.625], ["Mo", 3.742, 1.849, 26.625], ["Mo", 1.556, 0.257, 26.625], ["Mo", 3.742, 11.4, 26.625], ["Mo", 1.556, 9.808, 26.625], ["Mo", 3.742, 8.216, 26.625], ["W", 1.597, 11.428, 15.403], ["W", 1.59, 1.798, 15.388], ["W", 3.826, 6.719, 15.295], ["N", 1.031, 9.731, 14.138], ["N", 0.979, 3.352, 14.184], ["N", 3.247, 5.153, 14.172], ["W", 3.781, 0.276, 15.44], ["W", 1.602, 5.009, 15.399], ["W", 3.813, 9.847, 15.425], ["W", 0.059, 12.624, 12.793], ["W", 0.016, 4.268, 12.67], ["W", 0.041, 8.498, 12.832], ["N", 2.133, 0.077, 12.399], ["N", 2.169, 4.266, 12.24], ["N", 2.287, 8.462, 12.375], ["W", 2.069, 2.149, 12.667], ["W", 2.261, 6.384, 12.795], ["W", 2.178, 10.633, 12.588], ["W", 4.367, 2.104, 10.865], ["W", 0.021, 6.378, 10.846], ["W", 0.025, 10.612, 10.823], ["N", 4.351, 0.014, 10.605], ["N", 4.355, 4.246, 10.575], ["N", 0.01, 8.488, 10.642], ["W", 2.178, 4.247, 10.294], ["W", 2.199, 8.467, 10.38], ["W", 2.172, 0.022, 10.387], ["Mo", 1.557, 0.254, 17.697], ["Mo", 3.747, 11.409, 17.679], ["Mo", 1.576, 9.809, 17.64], ["Mo", 3.779, 8.209, 17.631], ["Mo", 1.591, 6.631, 17.611], ["Mo", 3.752, 5.03, 17.624], ["Mo", 1.54, 3.432, 17.659], ["Mo", 3.737, 1.85, 17.694], ["Mo", 1.547, 1.845, 19.921], ["Mo", 3.737, 0.262, 19.922], ["Mo", 1.555, 11.393, 19.905], ["Mo", 3.748, 9.8, 19.893], ["Mo", 1.564, 8.205, 19.887], ["Mo", 3.749, 6.634, 19.879], ["Mo", 1.557, 5.043, 19.88], ["Mo", 3.733, 3.446, 19.898], ["Mo", 1.552, 3.446, 22.139], ["Mo", 3.737, 1.851, 22.15], ["Mo", 1.553, 0.258, 22.15], ["Mo", 3.742, 11.395, 22.142], ["Mo", 1.558, 9.805, 22.137], ["Mo", 3.745, 8.213, 22.136], ["Mo", 1.559, 6.625, 22.136], ["Mo", 3.743, 5.034, 22.132], ["N", 3.261, 11.435, 14.154], ["W", 1.647, 8.188, 15.326], ["W", 3.744, 3.396, 15.439]]}, "run_times": ["r²SCAN relaxation of a bulk crystal, in our DFT code (6 atoms): 13 s on 16 vCPUs (AMD EPYC).", "r²SCAN relaxation of a bulk crystal, in our DFT code (1 atoms): 5 s on 8 vCPUs (AMD EPYC).", "r²SCAN relaxation of the bulk crystals on their common plane lattice, in our DFT code (6 atoms): 115 s on 16 vCPUs (Intel Xeon).", "search for the stack's forms with the learned potentials PET-MAD-XS and PET-MAD, 6 runs (85 to 88 atoms): 351 to 1,180 s each on 16 vCPUs (AMD EPYC, Intel Xeon).", "r²SCAN relaxation of the stack, in our DFT code, 7 runs (84 to 88 atoms): 580 to 1,976 s each on 16 vCPUs (AMD EPYC, AMD EPYC 9755, Intel Xeon, Intel Xeon 6975P-C).", "r²SCAN single point of a strained bulk crystal, in our DFT code, 2 runs (1 to 6 atoms): 33 to 34 s each on 16 vCPUs (AMD EPYC 9R45, Intel Xeon 6975P-C).", "r²SCAN single point, in our DFT code, in which at least one calculation stopped for want of memory: 469 s on 16 vCPUs (AMD EPYC 9R45).", "r²SCAN single point, in our DFT code (88 atoms): 103 s on one H100.", "r²SCAN relaxation of one of the parted halves, in our DFT code, 2 runs (40 to 45 atoms): 60 to 128 s each on 16 vCPUs (AMD EPYC, Intel Xeon).", "r²SCAN single point, in our DFT code, 2 runs (40 to 45 atoms): 459 to 3,456 s each on 16 vCPUs (AMD EPYC, Intel Xeon 6975P-C).", "PBEsol relaxation of a bulk crystal, in our DFT code (6 atoms): 17 s on 16 vCPUs (Intel Xeon 6975P-C).", "PBEsol relaxation of a bulk crystal, in our DFT code (1 atoms): 5 s on 8 vCPUs (AMD EPYC).", "PBEsol single point, in our DFT code, 2 runs (40 to 45 atoms): 403 to 488 s each on 16 vCPUs (Intel Xeon, Intel Xeon Platinum 8259CL).", "RPBE relaxation of a bulk crystal, in our DFT code (6 atoms): 25 s on 16 vCPUs (Intel Xeon Platinum 8488C).", "RPBE relaxation of a bulk crystal, in our DFT code (1 atoms): 5 s on 8 vCPUs (AMD EPYC).", "RPBE single point, in our DFT code, 2 runs (40 to 45 atoms): 281 to 435 s each on 16 vCPUs (Intel Xeon, Intel Xeon 6975P-C).", "PBEsol single point, in our DFT code, in which at least one calculation stopped for want of memory: 1,324 s on 16 vCPUs (Intel Xeon 6975P-C).", "PBEsol single point, in our DFT code (88 atoms): 463 s on 32 vCPUs (AMD EPYC).", "RPBE single point, in our DFT code, in which at least one calculation stopped for want of memory: 425 s on 16 vCPUs (AMD EPYC 9R45).", "RPBE single point, in our DFT code (88 atoms): 368 s on 32 vCPUs (AMD EPYC).", "PBEsol single point of a strained bulk crystal, in our DFT code (6 atoms): 91 s on 16 vCPUs (Intel Xeon).", "RPBE single point of a strained bulk crystal, in our DFT code (6 atoms): 53 s on 16 vCPUs (AMD EPYC 9755).", "r²SCAN transmission in our DFT code (182 atoms): 101 s on one H100.", "PBEsol transmission in our DFT code (182 atoms): 99 s on one H100.", "LAK transmission in our DFT code (182 atoms): 120 s on one H100.", "PBEsol+SOC transmission in our DFT code (182 atoms): 644 s on one H100."]}